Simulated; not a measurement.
{"formula": "TiSnSe2", "space_group": "R-3m", "property": "plasma frequency and Fermi velocity", "method": {"name": "r²SCAN", "program": "The DFT code and BoltzTraP2 26.3.1", "known_error": "In our tests on 28 metals, its plasma frequencies missed the measured ones by 13% in the median and were mostly too high, most of all in the magnets Fe and FeSn, at 1.7 and 2.6 times the measured."}, "notes": ["BoltzTraP2 interpolated the bands from 132 irreducible k-points. The sums over the Fermi surface are at 300 K, without spin–orbit coupling. The plasma frequency is Drude's, unscreened. All electrons are taken to have one mean free path λ, which isn't calculated. Correlations that make electrons heavier are left out.", "These are the figures of the magnetic order that is given, and can change much with that order.", "The remaining notes are on the crystal's structure and ground state.", "Without a U, r²SCAN can turn an insulating sulfide or selenide with moments into a metal, as r²SCAN did GaV₄S₈ in our tests, though most such metals had no gap in HSE06 either."], "caution": "The crystal's structure or ground state is in some doubt; see the notes after the results.", "structure": {"cell": {"a": 3.531, "c": 26.896}, "sites": [["Ti", "3a", 0, 0, 0], ["Sn", "3b", 0, 0, 0.5], ["Se", "6c", 0, 0, 0.3905]], "relaxed_in": "r²SCAN", "starting_structure": "a calculated one from the Alexandria database"}, "values": {"plasma_frequency_eV": 4.05, "rms_fermi_velocity_1e5_m_per_s": 5.67, "resistivity_times_mean_free_path_1e-16_ohm_m2": 20.8, "lowest_plasma_frequency_eV": 1.7, "highest_plasma_frequency_eV": 4.81, "resistivity_times_mean_free_path_along_best_axis_1e-16_ohm_m2": 15.6, "resistivity_times_mean_free_path_along_worst_axis_1e-16_ohm_m2": 63.6}, "ground_state": {"method": "r²SCAN", "program": "dft", "energy_above_hull_meV_per_atom": 71, "magnetic_order": "antiferromagnetic", "kind_of_order_is_decided_in_this_method": false}, "notes_on_the_results": {"notes": ["The plasma frequency is 4.81 eV in the ab plane and 1.70 along c, with a root mean square of 4.05. On their own k-mesh, these sums have 0.47 states per eV and atom at the Fermi level.", "The resistivity times λ is 15.6 × 10⁻¹⁶ Ω m² in the ab plane and 63.6 along c, with a harmonic mean of 20.8.", "The remaining notes are on the crystal's structure and ground state.", "The magnetic order is undecided, since the lowest states are too close to rank with confidence. DFT often gives a metal weak moments that the real one lacks, so this one's may not be real."]}, "run_times": {"this_property": ["r²SCAN single point with band energies, 3 runs (8 atoms, 1,323 k-points, spin-polarised): from 20 s (bands at 132 k-points) to 48 s (bands at 320 k-points) on 16 vCPUs (AMD EPYC), summing to 89 s.", "BoltzTraP2, band interpolation and Boltzmann transport, 2 runs (8 atoms, 18 bands): 12 s (48 irreducible k-points) and 13 s (132 irreducible k-points) on 4 vCPUs (Intel Xeon).", "Together these used 25 vCPU-minutes."]}}